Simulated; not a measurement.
{"formula": "BAs", "crystal": "BAs", "space_group": "F-43m", "property": "how much a point defect lowers the lattice thermal conductivity", "of": {"defect": "H on As's site", "site": "4c (0.25, 0.25, 0.25)", "charge": 0, "unpaired_electrons": 0, "guest's_distance_from_that_site_in_r²SCAN_Å": 1.0, "masses_amu": {"H": 1.0, "As": 74.9}, "1e20_per_cm3_as_percent_of_the_atoms": 0.14}, "series": ["Defects on As's site in BAs, at a charge of 0, as scatterers of heat", "H on As's site in BAs, at each charge, as a scatterer of heat", "H on As's site in different crystals, at a charge of 0, as a scatterer of heat"], "method": {"programs": "VASP 6.6.1 for the forces, phono3py 4.13 for three-phonon scattering and the Boltzmann equation, FourPhonon 1.3 for four-phonon scattering, and our own scripts for the sum over the three lowest branches, isotope scattering (by Tamura's formula), relaxations, force constants and T-matrix", "steps": ["The defect's spin and starting structure were taken from a separate search of ours in VASP, among several structures.", "It was relaxed in r²SCAN in supercells of 64 and 216 sites, and from r²SCAN's structure in HSE06 and in PBEsol in 64, each at that method's own lattice constants. Since one k-point can distort a defect in the small supercell, r²SCAN relaxed it there with 4 symmetric ones, and the force that one alone then leaves was taken out of the other two methods' relaxations. Its distances and stretching constants are given for the large supercell in r²SCAN, and for the small one in the other two.", "In each of those, force constants were calculated for the guest and its first neighbours, and for any far-moved or spin-bearing atoms and their neighbours, by moves of ±0.02 Å, with symmetry used for equivalent atoms. In r²SCAN's small supercell that was done for the nearest 17 atoms, out to about the second neighbours, and every method takes the outer ones' part from there. HSE06 and PBEsol take the change from the small supercell to the large one from r²SCAN. Further out, to about 9 Å, the change in the force constants comes from the defect's strain and the pure crystal's third-order constants.", "Each phonon's rate of scattering is the T-matrix's, which holds to all orders for one defect in an endless crystal (after Mingo and others, 2010). It's averaged over the defect's orientations, multiplied by the concentration, and added to the phonon's other rates. A rate that is given for a frequency is a weighted mean over the phonons within about 12% of it, each scaled to it as the fourth power (or within about 20% and as the square, for the pure crystal's). So near a sharp resonance it can be far from the rate at that very frequency. Mass and bonds interfere, so their separate parts don't add up to the whole. A resonance here is a frequency at which one scattering channel's phase shift rises through an odd multiple of π/2, where that channel scatters as strongly as it can. It may be sharp or very broad, and is counted only if the shift goes on by at least 0.1π before it falls back. The shifts are found with the crystal's spectrum smoothed over about 0.2% of its highest frequency, so a resonance that needs a sharper feature of that spectrum, such as a flat band's edge, isn't counted. In 200 tests on coarser grids of frequencies and wavevectors, 96% gave the same result within 3%. In the others the lowest resonance moved by up to 60%, or was found on only one grid.", "The pure crystal was relaxed in each method, at 0 K and with no thermal expansion. HSE06's was relaxed in r²SCAN with the hybrid's change in the forces and stress added, as found in a supercell of 64 atoms.", "Its harmonic force constants come from moving each atom by ±0.02 Å, in r²SCAN in a supercell of 216 atoms. HSE06's and PBEsol's are those, plus the method's own difference from r²SCAN in 64 atoms. Each supercell has one k-point, away from Γ, and a cutoff of 420 eV. The dipoles' long-range part has VASP's Born charges in PBEsol, and the electronic permittivity in r²SCAN from our DFT code.", "Its third- and fourth-order constants were fitted to the forces in small, randomly shaken supercells, in r²SCAN and in PBEsol. HSE06 has no fit of its own. It takes r²SCAN's, with the third order multiplied by 1.04, the ratio of the two methods' cubic forces in one shaken supercell.", "The conductivity is the lattice's alone, with three-phonon, four-phonon and natural isotope scattering, and is a mean over directions unless one is named. Relaxation times were summed over a mesh of 29,791 wavevectors, except in the three lowest branches, which our own script summed over 6,000 distinct ones that crowd towards Γ. There the three- and four-phonon rates are interpolated, with the three-phonon ones near Γ calculated on meshes two and four times as fine. For longer waves than were calculated, both are taken to fall as the square of the frequency. What the full solution of the Boltzmann equation adds to the relaxation times' result was taken from a mesh of 9,261 wavevectors, and the tunnelling between branches was added."], "known_error": "This method missed our pass mark against measurements at 300 K. For 11 impurities that give few free carriers, r²SCAN's added thermal resistivity is typically off by a factor of 1.6, either way, where the mark was 1.5. The worst three are off by 2.5 to 3, and the conductivity itself typically by 22%. Of 21 pairs of their samples that differ clearly, 15 are in the right order. A twelfth impurity gave no result. The change in the force constants is cut off beyond the nearest atoms, in every method alike. Against r²SCAN's own forces for a frozen sound wave, on ten dopants, that put the bonds' part of the scattering off by about 10% in the middle of the acoustic band, and by a typical factor of 1.5 (2.7 at worst) at the lowest frequencies tested, either way. Against published calculations of 12 defects, r²SCAN's added resistivity is within 40% for nine. For three shallow dopants it's about two to four times smaller than theirs, which we haven't explained."}, "results": {"r²SCAN": {"mean_conductivity_at_300_K_W_per_m_K": {"pure": 1450, "1e17 per cm³": 1390, "1e18 per cm³": 1070, "1e19 per cm³": 377, "1e20 per cm³": 95.3, "1e21 per cm³": 28.3}, "defects_per_cm3_that_lower_it_by": {"a tenth": 3e+17, "half": 3e+18}, "with_1e20_defects_per_cm3": {"fall_at_300_K_percent": 93, "added_thermal_resistivity_at_300_K_m_K_per_kW": 9.8, "conductivity_at_300_K_with_part_of_the_scattering_W_per_m_K": {"the change of mass alone": 207, "the change of the bonds alone": 89.2}, "other_conductivities_W_per_m_K": {"at 200 K": {"pure": 2620, "with_defects": 128}, "at 400 K": {"pure": 882, "with_defects": 80.0}, "at 600 K": {"pure": 435, "with_defects": 64.5}, "with boundaries that limit free paths to 20 nm, at 300 K": {"pure": 24.7, "with_defects": 15.9}, "with boundaries that limit free paths to 100 nm, at 300 K": {"pure": 111, "with_defects": 33.7}, "with boundaries that limit free paths to 1000 nm, at 300 K": {"pure": 617, "with_defects": 54.8}}, "below_which_half_of_the_heat_is_carried_by_relaxation_times_at_300_K": {"frequency_THz": {"pure": 5.7}, "free_path_nm": {"pure": 870}}, "mean_scattering_rates_of_phonons_at_300_K_per_ns": {"1.5 THz": {"by_the_defects": 1.2, "by_their_mass_alone": 0.2, "by_their_bonds_alone": 1.6, "in_the_pure_crystal": 3.8}, "2 THz": {"by_the_defects": 4.1, "by_their_mass_alone": 0.59, "by_their_bonds_alone": 35, "in_the_pure_crystal": 7.9}, "3 THz": {"by_the_defects": 28, "by_their_mass_alone": 2.7, "by_their_bonds_alone": 35, "in_the_pure_crystal": 8.1}, "4 THz": {"by_the_defects": 99, "by_their_mass_alone": 8.3, "by_their_bonds_alone": 110, "in_the_pure_crystal": 4.7}, "6 THz": {"by_the_defects": 89, "by_their_mass_alone": 40, "by_their_bonds_alone": 81, "in_the_pure_crystal": 3.8}, "8 THz": {"by_the_defects": 86, "by_their_mass_alone": 65, "by_their_bonds_alone": 80, "in_the_pure_crystal": 9.2}}}, "lowest_resonance": {"frequency_THz": 7.8}, "the_guest's_neighbours": [{"to": "1 B", "distance_Å": 1.18, "stretching_constant_eV_per_Å2": 23.0}, {"to": "3 As", "distance_Å": 2.65, "stretching_constant_eV_per_Å2": 1.1}, {"to": "3 B", "distance_Å": 2.72, "stretching_constant_eV_per_Å2": 0.4}], "As's_neighbours_in_the_pure_crystal": [{"to": "4 B", "distance_Å": 2.07, "stretching_constant_eV_per_Å2": 8.2}], "principal_stiffnesses_against_moving_that_atom_alone_eV_per_Å2": {"H": [2.7, 2.7, 24.8], "As in the pure crystal": [20.2, 20.2, 20.2]}}, "HSE06": {"mean_conductivity_at_300_K_W_per_m_K": {"pure": 1620, "1e17 per cm³": 1550, "1e18 per cm³": 1160, "1e19 per cm³": 389, "1e20 per cm³": 96.9, "1e21 per cm³": 28.1}, "defects_per_cm3_that_lower_it_by": {"a tenth": 2.7e+17, "half": 2.7e+18}, "with_1e20_defects_per_cm3": {"fall_at_300_K_percent": 94, "added_thermal_resistivity_at_300_K_m_K_per_kW": 9.7, "conductivity_at_300_K_with_part_of_the_scattering_W_per_m_K": {"the change of mass alone": 218, "the change of the bonds alone": 91.1}, "other_conductivities_W_per_m_K": {"at 200 K": {"pure": 2810, "with_defects": 131}, "at 400 K": {"pure": 1010, "with_defects": 81.2}, "at 600 K": {"pure": 505, "with_defects": 65.7}, "with boundaries that limit free paths to 20 nm, at 300 K": {"pure": 25.3, "with_defects": 16.2}, "with boundaries that limit free paths to 100 nm, at 300 K": {"pure": 114, "with_defects": 33.9}, "with boundaries that limit free paths to 1000 nm, at 300 K": {"pure": 657, "with_defects": 54.8}}, "below_which_half_of_the_heat_is_carried_by_relaxation_times_at_300_K": {"frequency_THz": {"pure": 5.8}, "free_path_nm": {"pure": 960}}, "mean_scattering_rates_of_phonons_at_300_K_per_ns": {"1.5 THz": {"by_the_defects": 1.3, "by_their_mass_alone": 0.19, "by_their_bonds_alone": 1.6, "in_the_pure_crystal": 3.2}, "2 THz": {"by_the_defects": 4.4, "by_their_mass_alone": 0.57, "by_their_bonds_alone": 34, "in_the_pure_crystal": 6.8}, "3 THz": {"by_the_defects": 32, "by_their_mass_alone": 2.6, "by_their_bonds_alone": 38, "in_the_pure_crystal": 7.6}, "4 THz": {"by_the_defects": 110, "by_their_mass_alone": 7.9, "by_their_bonds_alone": 120, "in_the_pure_crystal": 4.7}, "6 THz": {"by_the_defects": 90, "by_their_mass_alone": 38, "by_their_bonds_alone": 83, "in_the_pure_crystal": 3.5}, "8 THz": {"by_the_defects": 90, "by_their_mass_alone": 69, "by_their_bonds_alone": 83, "in_the_pure_crystal": 8.4}}}, "lowest_resonance": {"frequency_THz": 7.1}, "the_guest's_neighbours": [{"to": "1 B", "distance_Å": 1.18, "stretching_constant_eV_per_Å2": 23.3}, {"to": "3 As", "distance_Å": 2.64, "stretching_constant_eV_per_Å2": 1.1}, {"to": "3 B", "distance_Å": 2.69, "stretching_constant_eV_per_Å2": 0.4}], "As's_neighbours_in_the_pure_crystal": [{"to": "4 B", "distance_Å": 2.06, "stretching_constant_eV_per_Å2": 8.9}], "principal_stiffnesses_against_moving_that_atom_alone_eV_per_Å2": {"H": [2.8, 2.8, 25.2], "As in the pure crystal": [21.1, 21.1, 21.1]}}, "PBEsol": {"mean_conductivity_at_300_K_W_per_m_K": {"pure": 1250, "1e17 per cm³": 1210, "1e18 per cm³": 950, "1e19 per cm³": 356, "1e20 per cm³": 92.7, "1e21 per cm³": 26.9}, "defects_per_cm3_that_lower_it_by": {"a tenth": 3.4e+17, "half": 3.4e+18}, "with_1e20_defects_per_cm3": {"fall_at_300_K_percent": 93, "added_thermal_resistivity_at_300_K_m_K_per_kW": 10, "conductivity_at_300_K_with_part_of_the_scattering_W_per_m_K": {"the change of mass alone": 203, "the change of the bonds alone": 87.2}, "other_conductivities_W_per_m_K": {"at 200 K": {"pure": 2250, "with_defects": 126}, "at 400 K": {"pure": 770, "with_defects": 77.4}, "at 600 K": {"pure": 382, "with_defects": 62.0}, "with boundaries that limit free paths to 20 nm, at 300 K": {"pure": 24.3, "with_defects": 15.5}, "with boundaries that limit free paths to 100 nm, at 300 K": {"pure": 108, "with_defects": 32.3}, "with boundaries that limit free paths to 1000 nm, at 300 K": {"pure": 569, "with_defects": 52.1}}, "below_which_half_of_the_heat_is_carried_by_relaxation_times_at_300_K": {"frequency_THz": {"pure": 5.4}, "free_path_nm": {"pure": 840}}, "mean_scattering_rates_of_phonons_at_300_K_per_ns": {"1.5 THz": {"by_the_defects": 1.5, "by_their_mass_alone": 0.22, "by_their_bonds_alone": 2.3, "in_the_pure_crystal": 3.5}, "2 THz": {"by_the_defects": 5.1, "by_their_mass_alone": 0.65, "by_their_bonds_alone": 150, "in_the_pure_crystal": 7.3}, "3 THz": {"by_the_defects": 37, "by_their_mass_alone": 3.0, "by_their_bonds_alone": 41, "in_the_pure_crystal": 6.9}, "4 THz": {"by_the_defects": 110, "by_their_mass_alone": 10, "by_their_bonds_alone": 100, "in_the_pure_crystal": 4.9}, "6 THz": {"by_the_defects": 93, "by_their_mass_alone": 51, "by_their_bonds_alone": 85, "in_the_pure_crystal": 4.0}, "8 THz": {"by_the_defects": 76, "by_their_mass_alone": 55, "by_their_bonds_alone": 70, "in_the_pure_crystal": 11}}}, "lowest_resonance": {"frequency_THz": 6.7}, "the_guest's_neighbours": [{"to": "1 B", "distance_Å": 1.19, "stretching_constant_eV_per_Å2": 21.4}, {"to": "3 As", "distance_Å": 2.66, "stretching_constant_eV_per_Å2": 1.0}, {"to": "3 B", "distance_Å": 2.68, "stretching_constant_eV_per_Å2": 0.3}], "As's_neighbours_in_the_pure_crystal": [{"to": "4 B", "distance_Å": 2.07, "stretching_constant_eV_per_Å2": 8.4}], "principal_stiffnesses_against_moving_that_atom_alone_eV_per_Å2": {"H": [2.4, 2.4, 23.1], "As in the pure crystal": [19.5, 19.5, 19.5]}}}, "agreement": "At 300 K, 1e20 of these defects per cm³ lower the mean conductivity by 93% in r²SCAN, 94% in HSE06 and 93% in PBEsol. So the methods agree closely on the added resistivity, whose largest value is 1.03 times the smallest. Beside that of the As that it replaces, the guest's mean stiffness is 50% lower in r²SCAN, 51% lower in HSE06 and 52% lower in PBEsol. In every method the change of the bonds alone scatters more than that of mass. The lowest resonance is at 7.8 THz in r²SCAN, 7.1 THz in HSE06 and 6.7 THz in PBEsol.", "structure": {"host": {"cell_in_Å": {"r²SCAN": {"a": 4.787}, "HSE06": {"a": 4.768}, "PBEsol": {"a": 4.778}}, "sites_in_r²SCAN": [["B", "4a", 0.0, 0.0, 0.0], ["As", "4c", 0.25, 0.25, 0.25]], "starting_structure": "a measured one from the Crystallography Open Database"}, "the_guest's_place_in_r²SCAN_as_fractions_of_the_cell": [0.37, 0.13, 0.37], "nearby_atoms_in_r²SCAN_in_Å_from_the_guest_with_x_along_a_and_y_in_the_plane_of_a_and_b": [["H", 0.0, 0.0, 0.0], ["B", 0.68, -0.68, 0.68], ["As", 1.84, 0.55, 1.84], ["As", -0.55, -1.84, 1.84], ["As", 1.84, -1.84, -0.55], ["B", -1.87, -0.65, -1.87], ["B", 0.65, 1.87, -1.87], ["B", -1.87, 1.87, 0.65], ["As", 1.78, 2.94, -0.56], ["As", -2.94, -1.78, -0.56], ["As", -0.56, -1.78, -2.94], ["As", 1.78, 0.56, -2.94], ["As", -2.94, 0.56, 1.78], ["As", -0.56, 2.94, 1.78], ["B", 3.01, 1.76, 0.63], ["B", -1.76, -3.01, 0.63], ["B", 0.63, -3.01, -1.76], ["B", 3.01, -0.63, -1.76], ["B", -1.76, -0.63, 3.01], ["B", 0.63, 1.76, 3.01]]}, "notes": {"on all the methods": ["These values are for this defect alone, spread at random, with no clusters or precipitates. The higher concentrations may be far more than the crystal can dissolve.", "In r²SCAN the guest has moved 1.0 Å off the site of the As that it replaces, so it isn't a plain substitution.", "Spin–orbit coupling is left out.", "In r²SCAN, the added resistivity at 1e20 per cm³ changes by 5.8% without the finest mesh of wavevectors, by relaxation times, and by 1.9% if the second neighbours' own force constants come from the strain alone.", "In the small supercell, one k-point leaves a force of up to 0.14 eV/Å in r²SCAN on the structure that was relaxed with several. So the defect feels its periodic images strongly there, and the other methods' differences from r²SCAN are less sure.", "The pure crystal's own force constants and scattering rates were calculated once beforehand, in 80 core-hours, which the runs below leave out."], "on r²SCAN": ["Left free, it lost some of the symmetry of r²SCAN's structure in the small supercell, but gained under 1 meV by that. The single k-point lacks that symmetry too and is the likely cause, so it was relaxed again with the symmetry held, and that is the structure used."], "on PBEsol": ["Left free, it lost some of the symmetry of r²SCAN's structure in the small supercell, but gained under 1 meV by that. The single k-point lacks that symmetry too and is the likely cause, so it was relaxed again with the symmetry held, and that is the structure used."]}, "run_times": ["r²SCAN relaxation in VASP, 3 runs (64 to 216 atoms): 216 to 441 s each on 32 vCPUs (AMD EPYC, Intel Xeon).", "r²SCAN relaxation in VASP (64 atoms): 54 s on 16 vCPUs (AMD EPYC).", "r²SCAN force constants in VASP (64 atoms): 792 s on 16 vCPUs (AMD EPYC).", "the change in the force constants, and the supercell's stability, 4 runs: 2 s each on 4 vCPUs (AMD EPYC, Intel Xeon).", "r²SCAN force constants in VASP, 2 runs (216 atoms): 576 to 1,403 s each on 32 vCPUs (AMD EPYC, Intel Xeon).", "the change in the force constants, matched between the supercells, 3 runs: 1 to 2 s each on 4 vCPUs (Intel Xeon).", "the T-matrix, and the Boltzmann equation in phono3py, 3 runs: 355 to 485 s each on 16 vCPUs (AMD EPYC).", "the scattering's phase shifts, for any resonances, 3 runs: 64 to 105 s each on 16 vCPUs (AMD EPYC, Intel Xeon).", "HSE06 relaxation in VASP (64 atoms): 464 s on 16 vCPUs (AMD EPYC).", "HSE06 force constants in VASP (64 atoms): 1,410 s on 16 vCPUs (AMD EPYC).", "PBEsol relaxation in VASP, 2 runs (64 atoms): 58 to 68 s each on 16 vCPUs (AMD EPYC).", "PBEsol force constants in VASP (64 atoms): 244 s on 16 vCPUs (AMD EPYC)."]}